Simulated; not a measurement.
{"formula": "SrMgZnF6", "space_group": "P-31c", "property": "point defect", "of": {"defect": "Sr vacancy"}, "method": {"name": "HSE06 supercell at one k-point, with the atoms held where r²SCAN left them after a search in PBEsol, and corrected for its size", "program": "VASP 6.6.1, with our DFT code for the band gap and the permittivities, and pydefect 0.10.1 for the correction", "known_error": "This sort of defect wasn't checked systematically, but donors' levels deeper than 0.1 eV were 0.3 eV from measured ones on average, and anion vacancies' 0.5 eV; it binds localised holes less deeply than our study in r²SCAN, by up to 2 eV in the widest gaps."}, "notes": ["Charges from +2 to −2 were calculated, in a supercell of 72 atoms whose images lie 10.4 Å apart. There, at one mean-value k-point, away from Γ, VASP relaxed 21 defect structures with PBEsol, and then, with r²SCAN, the best at each charge that the defect held. A relaxation stops, often at its first step in the second functional, once it is predicted to gain under 4 meV more in the first or 8 meV in the second, and that gain is counted. One that runs out of steps may have up to 50 meV left. The size correction (after Kumagai and Oba) uses a static permittivity of 6.3 to 7.4 by axis.", "The remaining notes are on the crystal's structure and ground state.", "The gap of a halide in r²SCAN is typically 25 to 35% too narrow, by our tests."], "caution": "Some of these results are doubtful; see the notes after them.", "values": {"host_band_gap_eV": 7.86, "stable_charges": [0, -1, -2], "further_charges_may_be_stable": true, "transition_levels": [{"charges": "0/-1", "above_valence_band_eV": null, "below_conduction_band_eV": null}, {"charges": "-1/-2", "above_valence_band_eV": 1.07, "below_conduction_band_eV": 6.79}]}, "structure": {"cell": {"a": 5.268, "c": 10.397}, "sites": [["Sr", "2b", 0, 0, 0], ["Mg", "2c", "1/3", "2/3", 0.25], ["Zn", "2d", "2/3", "1/3", 0.25], ["F", "12i", 0.0065, 0.3696, 0.1439]], "relaxed_in": "r²SCAN", "starting_structure": "a calculated one from the Alexandria database"}, "ground_state": {"method": "r²SCAN", "program": "our DFT code", "energy_above_hull_meV_per_atom": 17, "magnetic_order": "none"}, "notes_on_the_results": {"notes": ["VASP then ran HSE06 on two of the defect's structures and on the perfect cell, with the atoms held. Those are the states that were stable in r²SCAN or might become so, and the hybrid hasn't tested any other charge. The valence-band top is the perfect cell's highest level, moved by r²SCAN's step from its k-point to the true top, and the gap of 7.9 eV is HSE06's by our DFT code.", "As the Fermi level rises through the gap, the defect's charge goes from 0 to −1, then −2. (0/−1) isn't settled: at a charge of 0, a further hole may well be held like the one before it, but this method can't show by how much. (−1/−2) lies 1.07 eV above the valence-band top and 6.79 eV below the conduction-band bottom. It isn't known whether the defect can turn positive.", "Counting from the valence-band top, the study from r²SCAN's energies, in the same gap, has (0/−1) not settled; (−1/−2) at 3.00 eV. That study's energy at a charge of −1 isn't plain r²SCAN's, whose self-interaction tends to spread a carrier. The trapped hole's energy is taken from its orbital, as calculated in the same structure without that carrier.", "At a charge of −2, its 6 nearest F (at first 2.44 Å away) move about 0.15 Å outwards. At a charge of −1, with one unpaired electron and 74% of the atoms' spin on two F and one Zn, its 6 nearest F (at first 2.44 Å away) move about 0.15 Å outwards.", "At a charge of −1, HSE06 leaves a force of 0.8 eV/Å, net of any in the perfect cell, on an atom, so that state might gain up to some tenths of an eV by relaxing. With self-interaction taken out, the study in r²SCAN traps a hole 3.00 eV from the valence-band top, at a charge of −1. Methods can differ by half an eV or more on such a carrier, even on one structure.", "At a charge of +2 and 0 at least one starting structure didn't settle, or rearranged the whole cell, and is left out. At a charge of 0 or above, the vacancy's holes can bond the anions around it in many ways. So further starting structures brought those anions together, or moved one towards the empty site. The most promising new structures, if any, were also relaxed in r²SCAN, and count where it finds them clearly lower. A still lower one isn't ruled out.", "HSE06 often makes so wide a gap too narrow, by a few tenths of an eV or, in the widest, by over 2 eV, so levels may lie further from one edge or both than is given, and one just inside the true gap may be missed."]}, "run_times": {"this_property": ["Our DFT code, r²SCAN single point (18 atoms, 48 k-points): 7 s on 4 vCPUs (Intel Xeon).", "Our DFT code, HSE06 single point with band energies (18 atoms, 32 k-points, bands at 1 k-point): 26 s on 16 vCPUs (AMD EPYC).", "Our DFT code, r²SCAN single point with band energies (18 atoms, 75 k-points, bands at 4 k-points): 9 s on 4 vCPUs (Intel Xeon).", "Our DFT code, r²SCAN DFPT Γ-point phonons, permittivity and Born charges with their ground state (18 atoms, 48 k-points, further k-points of its own for the field's response): 34 s on 16 vCPUs (AMD EPYC).", "pydefect, finite-size charge corrections, 27 runs: 2 to 4 s each on 4 vCPUs, summing to 64 s.", "Its runs, timed or not, include those on the perfect crystal, and the semilocal search for the defect's structures."]}}